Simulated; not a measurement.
{"film": "ScSi", "face": "ScSi(010)", "precursor": "Sc(N(CH3)2)3", "co_reactants": ["SiH3Cl"], "about": "A calculated cycle of thermal atomic layer deposition (ALD), in growth on one face of the film itself, so it says nothing of nucleation on another material. Its values are calculated, and use a measurement only where they say so. The precursor and the process may never have been tried, and volatility wasn't calculated. * marks an adsorbed species, (g) a gas and (s) a solid. Formulas show which atoms are joined, and no multiple bonds.", "caveat": "In rev-vdW-DF2's tests of this slab with Cl, CO and an adatom, a finer k-mesh than the energies' moved an energy of adsorption by up to 0.01 eV (0.6%), a wider cell (where the site was the same) by 0.007 eV (0.3%), and more held layers by 0.02 eV (1.1%), where the percentages are of those energies' mean size. Its low work function can bring the program's warning of density in the vacuum, but 7.5 Å more vacuum moved the energies of HN(CH₃)₂, CH₃ and Br by at most 0.001 eV (0.1% of their binding).", "series": ["Thermal ALD on ScSi(010) with SiH3Cl, in which the metal's precursor changes", "Thermal ALD on ScSi(010) from Sc(N(CH3)2)3, in which the co-reactant changes", "Thermal ALD from Sc(N(CH3)2)3 and SiH3Cl, in which the film or its face changes"], "conditions": "Sc(N(CH3)2)3 at 10 Pa for 2 s, then SiH3Cl at 100 Pa for 10 s, each followed by 5 s in vacuum. Single Sc(N(CH3)2)3 units are in equilibrium with larger molecules, which are taken to land as such units with no barrier.", "method": {"slab": "The slab was cut from the crystal at rev-vdW-DF2's lattice (a = 3.975, b = 9.870, c = 3.658 Å), and is 7.6 Å thick, with its lowest 50% of atoms held and Sc and Si outermost. In rev-vdW-DF2 it had the lowest surface energy of 26 endings of 9 low-index faces that aren't polar, each in its smallest cell, at chemical potentials midway between those of the film's equilibria with its two neighbouring solids.", "dft": "Plane-wave PAW DFT in our DFT code. Each adsorbed fragment and each step was calculated alone on a slab about 11 to 14 Å wide. Learned potentials proposed poses and paths, and rev-vdW-DF2 gave the structures and the adsorbates' harmonic vibrations. r²SCAN+rVV10, optB88-vdW and RPBE are single points on those. optB88-vdW is close kin to rev-vdW-DF2, so their agreement shows little. RPBE has no dispersion, and can leave a molecule unbound on those structures, which acts as a false barrier to its landing, so its kinetics means little for bulky precursors.", "network": "The steps were listed by rule: the loss of each ligand, the scissions of small fragments, chosen transfers of H and of ligands, and the ways to volatile products. A step outside that list may be faster. A metal complex or silane that any of our cycles doses is taken only in the pose in which it lands, even where a step makes it on the face. Some have a form that is lower by 0.2 to about 2 eV, so such a step can be far too slow. A larger ligand breaks down only by the one or two routes that a rough search with the learned potential PET-MAD found easiest, and takes H in one order. That choice matters: for one Ru precursor, adding other cycles' carbon fragments cut the growth 7 to 600 times, and the precursor's own deposition thousands of times.", "rates": "Harmonic transition-state theory, on the adsorbates' own modes less a saddle's lowest, with those under 50 cm⁻¹ raised to that, and ideal gases with their full entropy. There's no tunnelling, and equivalent paths count once. Diffusion and a molecule's landing in its adsorbed state are assumed to have no barrier. An atom joins or leaves a solid, with no barrier, as a bare adatom. On a flat face a lone one usually lies well above the solid, so the last ligand may leave more easily at a real step or island. A metal atom can also do so with one of the face's O, as at a kink, and in a further run with one halogen. Either can give etching, which may or may not be real. Where DFT's layers of a compound film's own elements, or of Al or Zn, gather into islands, atoms also pass straight between those and the solids, which can speed etching as well as growth, though a step's values are a lone adatom's. Other atoms first have to leave theirs.", "simulation": "Our own mean-field rate equations, with 15 sites a nm² and nothing fitted to measurements, ran from the clean face for up to 100 cycles. Residues can go on building up for thousands, so even a growth that isn't marked as still changing may later fall, or stop. By-products never return, one with a metal, Si or B but no C or H leaves no faster than its vapour pressure in that functional allows (where it isn't also a reactant, and the calculated solids and 100 Pa of O2 can make it up; RPBE's is often many powers of ten above the others', and can give false etching), and the face keeps its structure. In a cycle, residues stay on top and block the face, and a solid that their chemical potentials favour is only noted. The precursor was also run by itself, on the steps that all its cycles on this face share, and once more with its metal's carbides, nitrides, oxides and phosphides free to grow and one atomic layer of the film within reach. Any carbon of its own can also become graphite, with no barrier, in a third such run, and in no other. In those three its own O, and its N except on a nitride, are crowded as its other fragments are. No other solid has a surface of its own, so the model can miss the growth of an oxide that ends a real window. The cycles ended sooner only where they repeated exactly, or were very slow to integrate. Any others are marked as still changing if their deposit varied by over 5% plus 0.005 atoms a nm² in the last 30, unless they swing. A swing's mean can depend on the time steps. The metal and each calculated compound of the film's two elements can grow, with no barrier to nucleation or to mixing, though a bare metal atom reaches a compound only through its pure solid, and one atomic layer of the earlier film can react in each cycle, or in the whole of a reactant's run by itself. Many windows rest on that depth. Si or B that nothing takes up stays adsorbed, so its dose limits itself by assumption. Bare foreign adatoms that are under 1e-20 a site name no solid, unless the face also holds islands of them, or bare carbon chains.", "crowding": "A fragment's binding weakens as in DFT's layers of it, or of one with the same two or more atoms other than H, and steeply beyond the densest, which a small cell can make too sharp for a large ligand. Any other, and NH3, is raised by the layer's spreading pressure times its van der Waals footprint, and if it's volatile by at most its binding. Any attraction in DFT's layers is left out, unless single atoms gather into islands. A gas with a calculated vapour pressure counts as volatile above 1e-4 Pa, a sharp switch that can itself start or stop the growth. Only this cycle's own layers lend their curves, so another cycle on this face may crowd the same fragment differently. A molecule that may lie on top of the layer takes almost no room, so one that evaporates slowly can pile up past a layer. A metal complex's saddle is raised as its reactants are, and any other by the mean of its two sides. There are no hydrogen bonds between unlike species, so NH3 and H2O are hindered too much. In 5678 of our rev-vdW-DF2 calculations of a fragment or a saddle in a layer of another, made after this rule was chosen, the mean rise was 0.52 eV, and 0.80 eV by this rule, whose mean error was 0.50 eV (77% of the rises' mean size). 40% of those layers were of O, CO, Cl or F, and 75% on pure metals. A full layer can jam, since a step's products need their whole size in it, which can give a false lack of growth. Growth can be very sensitive to those sizes: making one residue 7% smaller cut one cycle's a hundredfold, and giving fragments that differ only in H their own sizes, in place of one, moved some onsets by over 200 K, in several functionals alike. The model also assumes that H crowds only H, that bare metal atoms crowd only each other, that a co-reactant's own O, N, halogen, Si, B, Al or Zn species crowd only each other (but for O beside a halide or oxide precursor), and that all the rest crowd each other. In DFT's layers those groups do crowd each other. The assumption stands in for a real layer's defects and for reactions on top of it, so the groups' amounts can add up to more than a real face holds. One further run has a single group. Where a layer was calculated in two cells, and its lone fragment binds more strongly in the wider one than in the narrower, that gain is left out, as is any smaller repulsion."}, "checks_against_measurements": ["This model missed our pass mark against published processes (70% of each outcome right, and temperatures within 50 K, better than guessing their median and 75% in order). So did an earlier version, whose cases guided its changes. It ran at its own doses, on flat faces, and is fitted to no case, but wasn't built blind to any. Growth counted, self-limited or not, at any temperature that the paper tried, unless one foreign solid stayed favoured. The figures are rev-vdW-DF2's. Its new cases are too few for a pass. Of 6 processes that grew the metal, it grew it in 3, but all of those are just old cases with one more dose. In 6 that grew an oxide or a nitride, it grew no metal, but nothing else either. For 7 precursors, its temperatures of decomposition were a mean 219 K from the published ones (42% of the absolute temperature; +162 K with its sign), or 120 K (23%; +40 K) if their carbon can become graphite, against 85 K for guessing their median. Many of the published ones are only upper bounds, and one is disputed. On the old cases, which are no test of the changes, it grew the metal in 19 of the 24 that did (RPBE in 4, and rev-vdW-DF2 in 2 if every adsorbate crowds every other), and wrongly in 3 of the 11 that didn't. It was off by 78 K (16%; +58 K) in 18 lowest reported temperatures of growth, against 47 K for guessing, and by 267 K (50%; +255 K) in 8 of decomposition, or 126 K (24%; +37 K) with graphite, against 86 K. Temperatures outside 50 to 650 °C count as those ends, and without graphite 9 of the 15 precursors didn't decompose below 650 °C. Most of the processes that grew the metal burn the ligands of Ru, Rh or Ir, and none confirms the model's growth from a chloride, or of a silicide or an aluminide.", "The model also missed our pass mark on published processes for Co, Cu, Ni, Pt, W and four nitrides, with no silicide or aluminide among them. They were listed beforehand, but the model was then changed after runs on closely related cycles, and a few weren't calculated. In rev-vdW-DF2 it grew the metal in 13 of 15 that did (7 if every adsorbate crowds every other, and 4 in RPBE), though two of those were only a Cu precursor's own decomposition. The count stayed at 13 until more of nitrogen's steps were added, which made it 14, but that came after these results had been seen, so the gain is no test. It grew the metal in just 2 of 12 more that had been set aside as poorer tests. It grew a conducting nitride in 2 of 10 that did, and only from 450 °C. Of 28 that gave an oxide, another nitride or nothing, it wrongly grew the conductor in 11 (4 with that crowding), and nothing in 14. With O₂ or O₃ as the only co-reactant, all 12 processes of Co, Cu, Ni and W really gave oxides, but it gave the metal in 7. It was off by a mean 122 K (23% of the absolute temperature; +89 K with its sign) in 11 lowest reported temperatures of growth, most of all on the nitrides, against 79 K for guessing their median. In 11 temperatures of decomposition, many only bounds and none on Cu or Ni, it was off by 264 K (51%; +264 K), or 135 K (26%; +84 K) with graphite, against 66 K. Those figures count as 650 °C the 2 that didn't grow below that, and the 7 that didn't decompose (1 with graphite).", "Against the tabulated enthalpies of 26 whole reactions of 12 precursors (halides, carbonyls and RuO₄), for each molecule of precursor, the mean absolute error was 1.57 eV (47% of the mean size) in rev-vdW-DF2, 1.59 (47%) in r²SCAN+rVV10, 1.94 (57%) in optB88-vdW and 1.76 (52%) in RPBE. Every one was too far uphill in every method, so the methods' spread doesn't show this error. VASP repeated three of them in all but RPBE, and was a further 0.05 to 0.36 eV uphill (2% to 13% of the error). In rev-vdW-DF2, 93 differences between them of over 0.3 eV (5.1 on average) were 15% off, and 95% had the right sign. So rev-vdW-DF2 missed our pass mark (0.5 eV and 15%). For 3 that burn two precursors' ligands, the mean absolute error was 5.53 eV (8.9% of the mean size) in rev-vdW-DF2, 4.46 (7.1%) in r²SCAN+rVV10, 5.67 (9.1%) in optB88-vdW and 4.88 (7.8%) in RPBE. So rev-vdW-DF2 missed our pass mark (the same).", "Against 15 barriers of small molecules on Ru, Rh, Ir and NiAl, derived from measurements (three are those of functionals that match molecular beams, one of them RPBE), the mean absolute error was 0.41 eV (46% of the mean size) in rev-vdW-DF2, 0.50 (55%) in r²SCAN+rVV10, 0.35 (39%) in optB88-vdW and 0.16 (18%) in RPBE. On average rev-vdW-DF2 put the 7 from the gas 0.56 eV (77%) too low, the 5 splittings on the surface 0.29 eV (31%) too low and the 3 recombinations 0.28 eV (22%) too high. In rev-vdW-DF2, 29 differences between them of over 0.2 eV (0.87 on average) were 58% off, and 86% had the right sign. So rev-vdW-DF2 missed our pass mark (0.2 eV and 25%, with differences under 50% off and 85% right in sign). RPBE met it. Trends between faces are barely tested. No measured case had a halogen, a precursor or a large ligand, or was on Mo or a silicide.", "Against 9 binding energies of H, O and small molecules on Ru, Rh and Ir, derived from measurements, the mean absolute error was 0.33 eV (29% of the mean size) in rev-vdW-DF2, 0.49 (43%) in r²SCAN+rVV10, 0.33 (29%) in optB88-vdW and 0.29 (25%) in RPBE. In rev-vdW-DF2, all of them were too strong. RPBE's error is mostly that of NH₃ and two alkanes, which it binds too weakly or not at all. In rev-vdW-DF2, 7 differences between them of over 0.2 eV (0.61 on average) were 25% off, and 100% had the right sign. So rev-vdW-DF2 missed our pass mark (0.2 eV and 25%, with differences under 50% off and 85% right in sign). Trends between faces are barely tested. No measured case had a halogen, a precursor or a large ligand, or was on Mo or a compound."], "this_network": {"fragments": 77, "steps": {"with a saddle": 100, "with no saddle on their lowest proposed path": 9, "with an estimated top": 6, "dropped, since a fragment of theirs falls apart by itself": 4, "left out for want of a value": 2}, "layers": 17, "left_out": ["SiCl* + H* → HCl* + Si*", "SiHCl* → SiCl* + H*"]}, "how_steps_are_given": "Each functional's list is the reaction energy and the barrier (electronic, in eV), and log10 of the rate constant per second at 200, 300 and 400 °C. All are for the bare face, and count from reactants that lie apart, so crowding changes them. A rate is the constant times each reactant's coverage, and a landing's is for one site at its dose's pressure. The bonds and the prefactor are rev-vdW-DF2's, and the prefactor goes with the electronic barrier at 300 °C. The lists of fastest steps rank only scissions, chosen transfers and desorption, and not additions or most other reverse steps, which may be faster.", "cycle": {"simulation": "rev-vdW-DF2's at 400 °C", "outcome": "no growth of ScSi, with solid SiC favoured", "route": "A closed route for one unit of film, which doesn't run at any useful rate. It's pieced together from the commonest steps in any of that simulation's cycles, with a preference for taking up a co-reactant and for ordinary by-products.", "net": {"reaction": "Sc(N(CH3)2)3(g) + SiH3Cl(g) → ScSi(s) + 3 CH3NCH2(g) + 5/2 H2(g) + HCl(g)", "electronic energy, and free energy at 200, 300 and 400 °C with each gas at 1 bar, in eV": {"rev-vdW-DF2": [3.36, 0.05, -0.53, -1.12], "r²SCAN+rVV10": [3.78, 0.46, -0.12, -0.71], "optB88-vdW": [3.57, 0.25, -0.33, -0.92], "RPBE": [3.1, -0.21, -0.8, -1.38]}, "agreement": "The functionals agree on the sign at 300 °C, where they differ by up to 0.68 eV, or 153% of its mean size.", "by_other_methods": {"about": "Enthalpy at 298 K, partly from measurement. The gases and the solid's free atoms are in each method, in Gaussians, with rev-vdW-DF2's vibrations. The atoms condense by their elements' measured enthalpies of sublimation (CRC Handbook, 2000), and a compound forms from its elements in rev-vdW-DF2. It has no spin–orbit coupling, whose lowering of a heavy atom would put deposition further downhill. No rate or simulation uses it. Against the tabulated enthalpies of 12 reductions of gaseous halides and oxides by H₂, the mean absolute error was 0.46 eV (20% of the mean size) in ωB97M-V, 0.55 (23%) in ωB97M(2) and 0.35 (15%) in CCSD(T). So ωB97M-V missed our pass mark (0.5 eV and 15%). On the 26 reactions by which the slabs' methods were checked, the mean absolute error was 0.72 eV (21% of the mean size) in ωB97M-V, 0.85 (25%) in ωB97M(2) and 0.32 (9.4%) in CCSD(T). On the 3 that burn ligands, the mean absolute error was 1.68 eV (2.7% of the mean size) in ωB97M-V, 1.68 (2.7%) in ωB97M(2) and 0.32 (2.1%) in CCSD(T) (on the 1 that gave a value). No scored case had Rh or Ir.", "enthalpy_at_25_°C_eV": {"CCSD(T)": 2.94, "ωB97M-V": 2.83, "ωB97M(2)": 2.85}}}, "doses": [{"dose": "Sc(N(CH3)2)3", "sum": "Sc(N(CH3)2)3(g) + Si* → ScSi(s) + 3 CH3NCH2(g) + 3/2 H2(g)", "steps": [{"step": "Sc(N(CH3)2)3(g) → Sc(N(CH3)2)3*", "rev-vdW-DF2": [-3.82, 0.0, -2.1, 0.1, 1.5], "r²SCAN+rVV10": [-4.07, 0.0, -3.2, -0.9, 0.7], "optB88-vdW": [-4.04, 0.0, -3.0, -0.7, 0.9], "RPBE": [-1.7, 0.0, 3.2, 3.7, 3.7]}, {"step": "Sc(N(CH3)2)3* → Sc(CH3NCH2)(N(CH3)2)2* + H*", "rev-vdW-DF2": [-0.55, 0.78, 5.7, 6.9, 7.7], "r²SCAN+rVV10": [-0.61, 0.82, 5.4, 6.6, 7.5], "optB88-vdW": [-0.59, 0.79, 5.7, 6.9, 7.7], "RPBE": [-0.46, 0.88, 4.7, 6.1, 7.0], "bonds_at_the_saddle": "C–H 1.60 Å", "log10_prefactor": 13.8}, {"step": "Sc(CH3NCH2)(N(CH3)2)2* → Sc(N(CH3)2)2* + CH3NCH2*", "note": "In DFT further bonds parted beyond its top.", "rev-vdW-DF2": [1.58, 1.84, -4.8, -1.5, 0.8], "r²SCAN+rVV10": [1.68, 1.94, -5.8, -2.3, 0.1], "optB88-vdW": [1.65, 1.86, -5.0, -1.6, 0.7], "RPBE": [1.34, 1.61, -2.3, 0.6, 2.6], "bonds_at_the_saddle": "Sc–C 3.20 Å", "log10_prefactor": 14.7}, {"step": "Sc(N(CH3)2)2* → Sc(CH3NCH2)(N(CH3)2)* + H*", "rev-vdW-DF2": [-0.44, 0.54, 8.7, 9.4, 10.0], "r²SCAN+rVV10": [-0.5, 0.67, 7.3, 8.3, 9.0], "optB88-vdW": [-0.49, 0.55, 8.6, 9.3, 9.9], "RPBE": [-0.41, 0.64, 7.6, 8.6, 9.2], "bonds_at_the_saddle": "C–H 1.59 Å", "log10_prefactor": 14.2}, {"step": "Sc(CH3NCH2)(N(CH3)2)* → Sc(N(CH3)2)* + CH3NCH2*", "rev-vdW-DF2": [1.66, 2.06, -8.5, -4.7, -2.0], "r²SCAN+rVV10": [1.78, 2.24, -10.5, -6.3, -3.4], "optB88-vdW": [1.68, 2.04, -8.3, -4.6, -1.9], "RPBE": [1.43, 2.05, -8.5, -4.7, -2.0], "bonds_at_the_saddle": "Sc–N 3.92 Å", "log10_prefactor": 13.4}, {"step": "Sc(N(CH3)2)* → Sc(CH3NCH2)* + H*", "rev-vdW-DF2": [-0.46, 0.61, 7.7, 8.6, 9.2], "r²SCAN+rVV10": [-0.51, 0.68, 7.0, 8.0, 8.7], "optB88-vdW": [-0.48, 0.64, 7.4, 8.4, 9.0], "RPBE": [-0.33, 0.71, 6.7, 7.7, 8.5], "bonds_at_the_saddle": "C–H 1.63 Å", "log10_prefactor": 14.0}, {"step": "Sc(CH3NCH2)* → Sc* + CH3NCH2*", "rev-vdW-DF2": [1.58, 1.85, -5.8, -2.4, 0.0], "r²SCAN+rVV10": [1.81, 2.03, -7.6, -3.9, -1.3], "optB88-vdW": [1.57, 1.82, -5.4, -2.1, 0.2], "RPBE": [1.43, 1.75, -4.6, -1.4, 0.8], "bonds_at_the_saddle": "Sc–C 3.11 Å", "log10_prefactor": 13.9}, {"step": "CH3NCH2* → CH3NCH2(g)", "times": "3", "rev-vdW-DF2": [1.74, 1.74, -1.5, 1.6, 3.9], "r²SCAN+rVV10": [1.85, 1.85, -2.7, 0.7, 3.0], "optB88-vdW": [1.81, 1.81, -2.3, 1.0, 3.3], "RPBE": [1.07, 1.07, 5.5, 7.5, 8.8], "log10_prefactor": 16.9}, {"step": "2 H* → H2*", "times": "3/2", "rev-vdW-DF2": [0.55, 1.13, 2.1, 4.2, 5.7], "r²SCAN+rVV10": [0.62, 1.21, 1.3, 3.5, 5.1], "optB88-vdW": [0.6, 1.19, 1.5, 3.7, 5.2], "RPBE": [0.55, 1.19, 1.5, 3.7, 5.2], "bonds_at_the_saddle": "H–H 1.36 Å", "log10_prefactor": 14.1}, {"step": "H2* → H2(g)", "times": "3/2", "rev-vdW-DF2": [0.22, 0.22, 11.9, 12.1, 12.3], "r²SCAN+rVV10": [0.24, 0.24, 11.7, 11.9, 12.1], "optB88-vdW": [0.22, 0.22, 11.8, 12.1, 12.2], "RPBE": [0.05, 0.05, 13.0, 13.1, 13.1], "log10_prefactor": 14.0}, {"step": "Sc* → Sc(s)", "reaction_energy_eV": {"rev-vdW-DF2": -1.38, "r²SCAN+rVV10": -1.45, "optB88-vdW": -1.35, "RPBE": -1.39}}, {"step": "Sc(s) + Si* → ScSi(s)", "reaction_energy_eV": {"rev-vdW-DF2": -1.31, "r²SCAN+rVV10": -1.31, "optB88-vdW": -1.24, "RPBE": -1.1}}]}, {"dose": "SiH3Cl", "sum": "SiH3Cl(g) → H2(g) + HCl(g) + Si*", "steps": [{"step": "SiH3Cl(g) → SiH3Cl*", "rev-vdW-DF2": [-1.24, 0.0, 5.0, 5.0, 4.9], "r²SCAN+rVV10": [-1.3, 0.0, 5.0, 5.0, 4.9], "optB88-vdW": [-1.2, 0.0, 5.0, 5.0, 4.9], "RPBE": [-0.63, 0.0, 5.0, 5.0, 4.9]}, {"step": "SiH3Cl* → SiH3* + Cl*, with no saddle by assumption", "note": "Many starts of SiH3Cl* fell apart as they relaxed on the learned potential PET-MAD, so the simulation lets it split and rejoin with no saddle, beside any path that has one. DFT didn't test that.", "reaction_energy_eV": {"rev-vdW-DF2": -1.53, "r²SCAN+rVV10": -1.62, "optB88-vdW": -1.69, "RPBE": -1.59}}, {"step": "SiH3* → SiH2* + H*", "rev-vdW-DF2": [-0.17, 0.23, 10.7, 10.9, 11.1], "r²SCAN+rVV10": [-0.18, 0.24, 10.5, 10.8, 11.0], "optB88-vdW": [-0.1, 0.31, 9.8, 10.2, 10.5], "RPBE": [-0.03, 0.41, 8.7, 9.3, 9.7], "bonds_at_the_saddle": "Si–H 1.97 Å", "log10_prefactor": 12.9}, {"step": "SiH2* → SiH* + H*", "rev-vdW-DF2": [-0.46, 0.2, 11.2, 11.6, 11.8], "r²SCAN+rVV10": [-0.52, 0.22, 11.0, 11.4, 11.7], "optB88-vdW": [-0.5, 0.22, 11.1, 11.5, 11.7], "RPBE": [-0.5, 0.22, 11.0, 11.4, 11.7], "bonds_at_the_saddle": "Si–H 2.05 Å", "log10_prefactor": 13.3}, {"step": "SiH* → Si* + H*", "rev-vdW-DF2": [-0.17, 0.4, 9.0, 9.7, 10.2], "r²SCAN+rVV10": [-0.24, 0.42, 8.8, 9.5, 10.1], "optB88-vdW": [-0.21, 0.41, 8.9, 9.6, 10.1], "RPBE": [-0.25, 0.41, 8.9, 9.6, 10.2], "bonds_at_the_saddle": "Si–H 2.40 Å", "log10_prefactor": 13.2}, {"step": "Cl* + H* → HCl(g)", "note": "No minimum was found for HCl*, whose pieces stand for it.", "rev-vdW-DF2": [2.94, 2.94, -15.9, -10.5, -6.7], "r²SCAN+rVV10": [3.12, 3.12, -17.9, -12.1, -8.1], "optB88-vdW": [3.08, 3.08, -17.5, -11.8, -7.8], "RPBE": [2.57, 2.57, -12.0, -7.2, -3.9], "log10_prefactor": 15.3}, {"step": "2 H* → H2*", "values": "as above"}, {"step": "H2* → H2(g)", "values": "as above"}]}]}, "competing_reactions": {"fastest_steps_of_each_reactant_and_ligand": {"Sc(N(CH3)2)3*": [{"step": "Sc(N(CH3)2)3* → Sc(CH3NCH2)(N(CH3)2)2* + H*", "values": "as above"}, {"step": "Sc(N(CH3)2)3* → Sc(N(CH3)2)2* + N(CH3)2*", "rev-vdW-DF2": [0.78, 0.94, 3.4, 5.1, 6.3], "r²SCAN+rVV10": [0.79, 1.04, 2.3, 4.2, 5.5], "optB88-vdW": [0.81, 0.96, 3.1, 4.9, 6.1], "RPBE": [0.58, 0.82, 4.6, 6.1, 7.1], "bonds_at_the_saddle": "Sc–N 4.00 Å", "log10_prefactor": 13.3}, {"step": "Sc(N(CH3)2)3* + H* → Sc(N(CH3)2)2* + HN(CH3)2*", "note": "Its top is the highest of several saddles.", "rev-vdW-DF2": [1.15, 1.74, -7.6, -4.0, -1.6], "r²SCAN+rVV10": [1.17, 1.77, -7.9, -4.3, -1.8], "optB88-vdW": [1.28, 1.85, -8.7, -4.9, -2.3], "RPBE": [0.9, 1.61, -6.1, -2.8, -0.5], "bonds_at_the_saddle": "Sc–N 3.33 Å, N–H 1.05 Å", "log10_prefactor": 11.3}, {"step": "Sc(N(CH3)2)3* → Sc(N(CH3)2)3(g)", "rev-vdW-DF2": [3.82, 3.82, -20.5, -13.5, -8.7], "r²SCAN+rVV10": [4.07, 4.07, -23.2, -15.7, -10.5], "optB88-vdW": [4.04, 4.04, -22.8, -15.4, -10.3], "RPBE": [1.7, 1.7, 2.1, 5.1, 7.2], "log10_prefactor": 20.1}], "SiH3Cl*": [{"step": "SiH3Cl* → SiH3* + Cl*", "note": "Its lowest proposed path had no saddle. Any further barrier is the height of a pose on that path over the lowest one.", "rev-vdW-DF2": [-1.53, 0.0, 13.0, 13.1, 13.1], "r²SCAN+rVV10": [-1.62, 0.0, 13.0, 13.1, 13.1], "optB88-vdW": [-1.69, 0.0, 13.0, 13.1, 13.1], "RPBE": [-1.59, 0.0, 13.0, 13.1, 13.1], "log10_prefactor": 13.1}, {"step": "SiH3Cl* → SiH2Cl* + H*", "note": "Its top isn't a converged saddle, but is held where a learned potential's was.", "rev-vdW-DF2": [-0.59, 8.9, 9.6, 10.1], "r²SCAN+rVV10": [-0.54, 0.45, 8.4, 9.2, 9.7], "optB88-vdW": [-0.71, 0.4, 8.9, 9.5, 10.0], "RPBE": [-0.47, 0.49, 7.9, 8.8, 9.4], "log10_prefactor": 13.1}, {"step": "SiH3Cl* → SiH3Cl(g)", "rev-vdW-DF2": [1.24, 1.24, 2.7, 5.1, 6.7], "r²SCAN+rVV10": [1.3, 1.3, 2.1, 4.6, 6.3], "optB88-vdW": [1.2, 1.2, 3.2, 5.5, 7.0], "RPBE": [0.63, 0.63, 9.2, 10.4, 11.3], "log10_prefactor": 16.0}], "N(CH3)2*": [{"step": "N(CH3)2* → CH3NCH2* + H*", "rev-vdW-DF2": [0.26, 0.97, 4.3, 5.8, 6.9], "r²SCAN+rVV10": [0.28, 1.07, 3.2, 4.9, 6.1], "optB88-vdW": [0.25, 1.0, 4.0, 5.5, 6.6], "RPBE": [0.3, 1.15, 2.3, 4.2, 5.5], "bonds_at_the_saddle": "C–H 1.92 Å", "log10_prefactor": 14.3}]}, "the_precursor_alone": {"about": "One dose and purge of the precursor on the clean face at 400 °C, in rev-vdW-DF2's simulation.", "gases_given_off_less_taken_up_per_nm2": {"H2(g)": 2.9, "CH3NCH2(g)": 1.9, "[Sc(N(CH3)2)3]2(g)": -0.75, "Sc(N(CH3)2)3(g)": -0.55, "HCN(g)": 0.22}, "left_on_each_nm2": {"Sc(CH3NCH2)(N(CH3)2)*": 1.9, "C*": 0.26, "CN*": 0.095, "C2*": 0.062}, "one_of_its_routes": "[Sc(N(CH3)2)3]2(g) → 2 Sc(CH3NCH2)(N(CH3)2)* + 2 CH3NCH2(g) + 2 H2(g)", "steps": [{"step": "[Sc(N(CH3)2)3]2(g) → 2 Sc(N(CH3)2)3*", "rev-vdW-DF2": [-5.22, 0.0, 3.6, 3.6, 3.6], "r²SCAN+rVV10": [-5.5, 0.0, 3.6, 3.6, 3.6], "optB88-vdW": [-5.48, 0.0, 3.6, 3.6, 3.6], "RPBE": [-1.98, 0.0, 3.5, 2.1, 0.3]}, {"step": "Sc(N(CH3)2)3* → Sc(CH3NCH2)(N(CH3)2)2* + H*", "times": "2", "values": "as above"}, {"step": "Sc(CH3NCH2)(N(CH3)2)2* → Sc(N(CH3)2)2* + CH3NCH2*", "times": "2", "values": "as above"}, {"step": "Sc(N(CH3)2)2* → Sc(CH3NCH2)(N(CH3)2)* + H*", "times": "2", "values": "as above"}, {"step": "CH3NCH2* → CH3NCH2(g)", "times": "2", "values": "as above"}, {"step": "2 H* → H2*", "times": "2", "values": "as above"}, {"step": "H2* → H2(g)", "times": "2", "values": "as above"}]}, "by_thermodynamics": {"about": "Each reactant's most favourable overall reaction by itself or with the film, whatever its rate, among the calculated solids and this network's gases, by rev-vdW-DF2's free energy at 300 °C.", "Sc(N(CH3)2)3": {"reaction": "12 ScSi(s) + [Sc(N(CH3)2)3]2(g) → 8 ScH2(s) + 6 ScN(s) + 12 SiC(s) + 10 H2(g)", "electronic energy, and free energy at 200, 300 and 400 °C with each gas at 1 bar, in eV": {"rev-vdW-DF2": [-18.62, -25.18, -25.76, -26.37], "r²SCAN+rVV10": [-20.47, -27.03, -27.61, -28.22], "optB88-vdW": [-20.53, -27.1, -27.67, -28.29], "RPBE": [-9.55, -16.12, -16.69, -17.31]}, "agreement": "The functionals agree on the sign at 300 °C, where they differ by up to 10.98 eV, or 45% of its mean size."}, "SiH3Cl": {"reaction": "1/3 ScSi(s) + SiH3Cl(g) → 1/3 ScCl3(s) + 4/3 Si(s) + 3/2 H2(g)", "electronic energy, and free energy at 200, 300 and 400 °C with each gas at 1 bar, in eV": {"rev-vdW-DF2": [-1.14, -1.25, -1.26, -1.28], "r²SCAN+rVV10": [-1.18, -1.29, -1.3, -1.32], "optB88-vdW": [-1.24, -1.34, -1.36, -1.38], "RPBE": [-0.63, -0.74, -0.75, -0.77]}, "agreement": "The functionals agree on the sign at 300 °C, where they differ by up to 0.61 eV, or 52% of its mean size."}}, "decomposition_in_the_gas": {"method": "Single points in Gaussian bases in our DFT code, on PBE0-D3(BJ) structures, for the single steps that a search with the learned potential OrbMol-v2 found likeliest. Saddles have transition-state theory's rates, and bonds that break without one a ceiling, from rejoining at every collision. The rates are for 10 Pa of the vapour in 100 Pa of N2, and are forward ones alone, so less is lost where the products rejoin. Surfaces, chains and routes of several steps aren't counted, and can be far faster. Against 5 measured rates of silanes' and aluminium alkyls' eliminations at high pressure, the rates were off by a mean factor of 18.1 in ωB97M-V, 19.8 in PBE0-D3(BJ) and 86.0 in r²SCAN-D4. As free-energy barriers, in ωB97M-V, 8 differences between them of over 0.2 eV (0.68 on average) were 29% off, and 100% had the right sign. So ωB97M-V missed our pass mark (tenfold, with differences under 50% off and 85% right in sign). No transition metal's rate was checked, nor the slowing at low pressure. These rates aren't in the simulation.", "Sc(N(CH3)2)3": {"fastest_at_400_°C": "Sc(N(CH3)2)3 → ScH(N(CH3)2)2 + CH3NCH2", "doubts": ["These are the rates of the route through single Sc(N(CH3)2)3 alone, and neither the vapour's rate nor a ceiling on it: at 300 °C it's mostly oligomers, which may decompose far faster by themselves."], "log10 of the calculated channels' forward rate per second at 200, 300 and 400 °C": {"ωB97M-V": [-8.9, -2.8, 1.4], "PBE0-D3(BJ)": [-10.2, -3.9, 0.6], "r²SCAN-D4": [-9.3, -3.1, 1.2], "ωB97M(2)": [-10.0, -3.7, 0.7], "CCSD(T)": [-9.9, -3.6, 0.8]}, "notes_on_the_results": {"doubts": ["The splitting of Sc2(N(CH3)2)6 isn't counted as decomposition. In ωB97M-V, under 0.1% of the formula units in 10 Pa are single Sc(N(CH3)2)3 at 100 °C, and under 0.1% at 400 °C. The total lacks their reactions with each other, and the oligomers' own channels."]}}, "SiH3Cl": {"fastest_at_400_°C": "SiH3Cl → SiHCl + H2", "log10 of the calculated channels' forward rate per second at 200, 300 and 400 °C": {"ωB97M-V": [-16.1, -11.2, -7.7], "PBE0-D3(BJ)": [-14.9, -10.2, -6.9], "r²SCAN-D4": [-14.4, -9.8, -6.6], "ωB97M(2)": [-17.2, -12.1, -8.5], "CCSD(T)": [-16.5, -11.5, -8.0]}}}}, "simulated_growth": {"about": "Simulated every 25 °C. Growth is the metal's atoms a nm² in the last cycle, and counts from 0.15. It's unlimited, as in chemical vapour deposition, if it's over 30 or if a dose of the precursor by itself still deposits over a quarter as much after 200 to 1,900 s of it, on the shared steps, which lack any traps or routes that this cycle's add. That deposit may then still be changing, by tenfold or more. What one reactant deposits otherwise is named at about that share, and etching is a net loss of the metal. Such rates assume an endless supply of gas. Self-limited growth needn't be saturated, since the cycle may clear the residues that stop a reactant by itself. A window is where growth is self-limited, the metal's share of the deposit is within 9 at.% of the film's, the precursor doesn't go on depositing with its residues, and no foreign solid is named. One is named only if it's favoured at the end of every dose (in unlimited growth, of the precursor's), among the elements and the incomplete set of compounds, nearly all binary, that were calculated. The face also has to hold over one atom a nm² of each of its foreign elements, even if only in whole ligands, so a solid may be favoured within a window too. Of several, the one that gains most for each of its atoms is named, though another may be more stable. All four functionals put every checked deposition from a halide, a carbonyl or RuO4 too far uphill, by about half of its enthalpy's mean size, so a lack of growth, or etching, may be false even where they agree.", "doubt": "Any metal from the precursor by itself grows at this compound face's rates, though it would soon cover the face, so such growth may be false. The precursor's carbon has no sink in the model's main runs, so any that stays shuts the face, and limits the growth by assumption. A lack of deposition by the precursor alone, or a window's upper end, is therefore no sign that it's stable. In the other limit, if its carbon can also become graphite with no barrier, which may be too easy, the precursor alone first goes on depositing at 425 °C in rev-vdW-DF2. Only bare C atoms and chains become graphite, so any other fragments can jam the face, and delay that by over 100 K.", "rev-vdW-DF2": {"outcomes": {"50 to 250 °C": "no growth of ScSi, with solid SiC favoured", "275 °C": "no growth of ScSi, with solid C favoured", "300 to 400 °C": "no growth of ScSi, with solid SiC favoured", "425 to 450 °C": "no growth of ScSi, with solid SiC favoured; the precursor by itself deposits more if its residues can form Sc2C3", "475 to 500 °C": "unlimited growth, with solid SiC favoured; the precursor by itself deposits more if its residues can form Sc2C3", "525 °C": "unlimited growth, with solid C favoured; the precursor by itself deposits more if its residues can form ScN", "550 °C": "unlimited growth, with solid C favoured; the precursor by itself deposits more if its residues can form Sc4C3", "575 to 650 °C": "unlimited growth, with solid ScN favoured; the precursor by itself deposits more if its residues can form Sc2C"}, "°C": [100, 150, 200, 250, 300, 350, 400], "Sc in a cycle": [0, 0, 0, 0, 0, 0.017, 0.034], "Si in a cycle": [0, 0, 0, 0, 0, 0.017, 0.034], "Sc from the precursor alone, with no sink for its carbon": [0, 0, 0, 0, 0, 0.0077, 0.043], "the same if its residues can form solids": [0, 0, 0, 0, 0, 0.0078, 0.1], "Sc from the precursor alone, if its residues can form solids, and its carbon graphite, with no barrier": [0, 0, 0, 0, 0, 0.0078, 0.13], "still_changing_in_the_last_cycle": "375 to 475 °C", "earlier_cycles_that_did_grow_where_the_last_doesn't,_if_ten_or_more": {"400 °C": 17}, "C left in broken ligands by its first dose": [3.0, 3.0, 3.0, 3.0, 3.4, 4.5, 4.3], "at_400_°C_where_the_cycles_give_no_growth": {"left_on_each_nm2": {"Si*": 18, "C2*": 5.8, "N*": 2.3, "Sc(CH3NCH2)(N(CH3)2)*": 0.15}, "most_limiting_step": "None was confirmed. Making Sc(CH3NCH2)(N(CH3)2)* → Sc(N(CH3)2)* + CH3NCH2* ten times faster both ways raises the growth a few cycles later from 0.032 to 0.071, the most of 29 tried that pile up no residue, but that gain fades. Over the last 20 of 200 more cycles the mean growth is 0.019 with that haste, and 0.017 without. No other step was followed so long."}}, "r²SCAN+rVV10": {"outcomes": {"50 °C": "no growth of ScSi", "75 to 475 °C": "no growth of ScSi, with solid SiC favoured", "500 to 550 °C": "no growth of ScSi, with solid SiC favoured; the precursor by itself deposits more if its residues can form Sc2C3", "575 °C": "unlimited growth, with solid SiC favoured; the precursor by itself deposits more if its residues can form Sc2C3", "600 °C": "unlimited growth, with solid SiC favoured; the precursor by itself deposits more if its residues can form ScN", "625 °C": "unlimited growth, with solid C favoured; the precursor by itself deposits more if its residues can form Sc4C3", "650 °C": "unlimited growth, with solid ScN favoured; the precursor by itself deposits more if its residues can form Sc2C"}, "°C": [100, 150, 200, 250, 300, 350, 400], "Sc in a cycle": [0, 0, 0, 0, 0, 0, 0.014], "Si in a cycle": [0, 0, 0, 0, 0, 0, 0.014], "Sc from the precursor alone, with no sink for its carbon": [0, 0, 0, 0, 0, 0, 0.0054], "Sc from the precursor alone, if its residues can form solids, and its carbon graphite, with no barrier": [0, 0, 0, 0, 0, 0, 0.0055], "still_changing_in_the_last_cycle": "425 and 500 to 575 °C", "C left in broken ligands by its first dose": [3.0, 3.0, 3.0, 3.0, 3.1, 3.8, 4.3], "at_400_°C_where_the_cycles_give_no_growth": {"left_on_each_nm2": {"Si*": 17, "Sc(CH3NCH2)(N(CH3)2)*": 1.6, "C2*": 1.1, "N*": 0.73}}}, "optB88-vdW": {"outcomes": {"50 to 375 °C": "no growth of ScSi, with solid SiC favoured", "400 to 450 °C": "unlimited growth, with solid SiC favoured", "475 to 500 °C": "unlimited growth, with solid SiC favoured; the precursor by itself deposits more if its residues can form Sc2C3", "525 °C": "unlimited growth, with solid C favoured; the precursor by itself deposits more if its residues can form ScN", "550 °C": "unlimited growth, with solid C favoured; the precursor by itself deposits more if its residues can form Sc4C3", "575 to 650 °C": "unlimited growth, with solid ScN favoured; the precursor by itself deposits more if its residues can form Sc4C3"}, "°C": [100, 150, 200, 250, 300, 350, 400], "Sc in a cycle": [0, 0, 0, 0, 0, 0.027, 0.21], "Si in a cycle": [0, 0, 0, 0, 0, 0.027, 0.21], "Sc from the precursor alone, with no sink for its carbon": [0, 0, 0, 0, 0, 0.011, 0.11], "Sc from the precursor alone, if its residues can form solids, and its carbon graphite, with no barrier": [0, 0, 0, 0, 0, 0.011, 0.18], "C left in broken ligands by its first dose": [3.0, 3.0, 3.0, 3.0, 3.2, 4.5, 4.5], "at_375_°C_where_the_cycles_give_no_growth": {"left_on_each_nm2": {"Si*": 17, "C2*": 2.0, "N*": 1.4, "Sc(CH3NCH2)(N(CH3)2)*": 1.2}, "most_limiting_step": "Sc(CH3NCH2)(N(CH3)2)* → Sc(N(CH3)2)* + CH3NCH2*, in the dose and purge of SiH3Cl. Its barrier on the bare face is 2.04 eV. Made ten times faster both ways, it raises the growth a few cycles later from 0.088 to 0.34, the most of 28 tried that pile up no residue. Over the last 20 of 200 more cycles the mean growth is 0.23 with that haste, and 0.078 without."}}, "RPBE": {"outcomes": {"50 to 75 °C": "no growth of ScSi", "100 to 175 °C": "no growth of ScSi, with solid SiC favoured", "200 to 250 °C": "no growth of ScSi, with solid C favoured", "275 to 375 °C": "no growth of ScSi, with solid SiC favoured", "400 to 475 °C": "unlimited growth, with solid SiC favoured", "500 to 525 °C": "unlimited growth, with solid C favoured", "550 to 575 °C": "unlimited growth, with solid ScN favoured", "600 to 625 °C": "unlimited growth, with solid ScN favoured; the precursor by itself deposits more if its residues can form Sc2C", "650 °C": "unlimited growth, with solid Sc4C3 favoured; the precursor by itself deposits more if its residues can form Sc2C"}, "°C": [100, 150, 200, 250, 300, 350, 400], "Sc in a cycle": [0, 0, 0, 0, 0, 0.026, 0.41], "Si in a cycle": [0, 0, 0, 0, 0, 0.026, 0.41], "Sc from the precursor alone, with no sink for its carbon": [0, 0, 0, 0, 0, 0.0083, 0.14], "Sc from the precursor alone, if its residues can form solids, and its carbon graphite, with no barrier": [0, 0, 0, 0, 0, 0.0083, 0.14], "C left in broken ligands by its first dose": [3.0, 3.0, 3.1, 3.4, 4.1, 4.1, 3.9], "at_375_°C_where_the_cycles_give_no_growth": {"left_on_each_nm2": {"Si*": 15, "Sc(CH3NCH2)(N(CH3)2)*": 1.9}, "most_limiting_step": "Sc(CH3NCH2)(N(CH3)2)* → Sc(N(CH3)2)* + CH3NCH2*, in the dose and purge of SiH3Cl. Its barrier on the bare face is 2.05 eV. Made ten times faster both ways, it raises the growth a few cycles later from 0.11 to 0.87, the most of 19 tried that pile up no residue. Over the last 20 of 200 more cycles the mean growth is 0.87 with that haste, and 0.11 without."}}, "rev-vdW-DF2, if every adsorbate crowds every other": {"50 to 150 °C": "no growth of ScSi, with solid ScCl3 favoured", "175 to 275 °C": "no growth of ScSi", "300 °C": "no growth of ScSi, with solid SiC favoured", "325 to 350 °C": "no growth of ScSi, with solid Si3N4 favoured", "375 to 400 °C": "no growth of ScSi", "425 to 475 °C": "no growth of ScSi; the precursor by itself deposits more if its residues can form Sc2C3", "500 °C": "no growth of ScSi; the precursor by itself deposits more if its residues can form ScN", "525 °C": "no growth of ScSi; the precursor by itself deposits more if its residues can form Sc4C3", "550 to 650 °C": "no growth of ScSi"}, "rev-vdW-DF2, if a metal atom can join or leave the film with one halogen, as at a kink": {"50 to 250 °C": "no growth of ScSi, with solid SiC favoured", "275 °C": "no growth of ScSi, with solid C favoured", "300 to 400 °C": "no growth of ScSi, with solid SiC favoured", "425 to 450 °C": "no growth of ScSi, with solid SiC favoured; the precursor by itself deposits more if its residues can form Sc2C3", "475 to 500 °C": "unlimited growth, with solid SiC favoured; the precursor by itself deposits more if its residues can form Sc2C3", "525 °C": "unlimited growth, with solid C favoured; the precursor by itself deposits more if its residues can form ScN", "550 °C": "unlimited growth, with solid C favoured; the precursor by itself deposits more if its residues can form Sc4C3", "575 to 650 °C": "unlimited growth, with solid ScN favoured; the precursor by itself deposits more if its residues can form Sc2C"}}, "one_simulated_cycle": {"about": "Cycle 100 of rev-vdW-DF2's simulation at 400 °C, on each nm². Only the largest amounts are given.", "doses": [{"dose": "Sc(N(CH3)2)3", "gases_given_off_less_taken_up": {"CH3NCH2(g)": 0.047, "H2(g)": 0.039, "HCN(g)": 0.025, "Sc(N(CH3)2)3(g)": -0.023, "C2H2(g)": 0.0065}, "left_after_its_purge": {"Si*": 18, "C2*": 5.8, "N*": 2.3, "Sc(CH3NCH2)(N(CH3)2)*": 0.17, "C*": 0.1}, "change_in_solids": {}}, {"dose": "SiH3Cl", "gases_given_off_less_taken_up": {"H2(g)": 0.12, "SiH3Cl(g)": -0.035, "HCl(g)": 0.035, "HCN(g)": 0.017, "CH3NCH2(g)": 0.0095, "C2H2(g)": 0.008}, "left_after_its_purge": {"Si*": 18, "C2*": 5.8, "N*": 2.3, "Sc(CH3NCH2)(N(CH3)2)*": 0.15, "C*": 0.11}, "change_in_solids": {"ScSi(s)": 0.023}}], "atoms_still_piling_up_in_each_cycle": {"C": 0.011}}, "simulated_window_up_to_400_°C": {"rev-vdW-DF2": "none", "r²SCAN+rVV10": "none", "optB88-vdW": "none", "RPBE": "none", "agreement": "No functional has one.", "rev-vdW-DF2, if every adsorbate crowds every other": "none", "rev-vdW-DF2, if the steps whose tops weren't found have no barrier": "none", "rev-vdW-DF2, if a metal atom can join or leave the film with one halogen, as at a kink": "none"}}